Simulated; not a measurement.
{"formula": "MnCuGa", "space_group": "P6_3/mmc", "property": "magnetocrystalline anisotropy and orbital moments", "method": {"name": "r²SCAN with spin–orbit coupling, in the projected form, by second variation, summed by tetrahedra, without the spins' canting", "program": "dft", "known_error": "On 20 ferromagnetic metals in our tests, given their measured structures and orders, it had the measured easy direction for 16 and the anisotropy constant within a factor of two for 10, but another order can reverse its sign. r²SCAN has no unique form for spins that can tilt. On 60 random magnets with small cells, in the DFT code but with smearing, older PAW data and coarser k-meshes, the spin–orbit part in its multicollinear form, which we trust less, differed from the projected form's by a median of 21%, and had the other sign for 6."}, "notes": ["The anisotropy is for 0 K, and includes the dipolar energy. We haven't tested the orbital moments against measurements.", "The remaining notes are on the crystal's structure and ground state.", "r²SCAN can give a metal moments that are too large, or that the real one lacks, and can choose the wrong order.", "r²SCAN's large moments on Mn made several metals' volumes over 5% too large in our tests."], "values": {"anisotropy_constant_MJ_per_m3": 0.46, "anisotropy_energy_meV_per_magnetic_atom": 0.12, "easy_axis": "c", "hard_axis": "[120]", "direction_is_clear_of_the_k_point_error": true, "orbital_moments_μB": {"spins along c": {"Mn": 0.008}, "spins along a": {"Mn": 0.007}}}, "structure": {"cell": {"a": 4.164, "c": 5.498}, "sites": [["Mn", "2a", 0, 0, 0], ["Cu", "2c", "1/3", "2/3", 0.25], ["Ga", "2d", "1/3", "2/3", 0.75]], "relaxed_in": "r²SCAN", "starting_structure": "a calculated one from the Alexandria database"}, "ground_state": {"method": "r²SCAN", "program": "dft", "energy_above_hull_meV_per_atom": 0, "magnetic_order": "antiferromagnetic"}, "notes_on_the_results": {"notes": ["In the calculated order, spins are parallel out to 2.75 Å, and opposed in 2/3 of the Mn–Mn pairs at 4.16 Å and in 2/3 at 4.99 Å. The real crystal's pattern can be another.", "Spin–orbit coupling is added to the collinear state by second variation. In r²SCAN the spin moments within atomic spheres are Mn ±3.86 μB.", "The easiest direction is c. Spins along a cost 0.117 meV per magnetic atom more, and along [120], the hardest, 0.234. The barrier between the first two is K = 0.46 MJ/m³, to within about 0.01 from the k-points and how they are summed. The order has less symmetry than the crystal, and this is for the domain whose spins are reversed by the shortest step along [110] and kept by that along a.", "In meV per magnetic atom, the energy along a less that along c is made of +0.026 from spin–orbit coupling in second variation with smearing, +0.001 from removing the smearing and +0.090 from the dipolar fields between the atoms (without a sample's shape). Half the change in each element's spin–orbit energy is Mn +0.010, Cu +0.014, Ga +0.001. That splits what two elements cause together equally between them, and would add up to the first part if second order were exact.", "Orbital moments are means over a site's atoms, projected on orthogonalised (Löwdin) atomic orbitals, in second variation, and positive where parallel to the atom's spin.", "The dipolar part is summed over the spin density of the run without spin–orbit coupling. It leaves out each atom's field on itself, taking an atom to be all the points that lie nearest to it. With touching spheres as the atoms, it would be +0.088 meV per magnetic atom, in place of +0.090.", "In its projected form, r²SCAN sees the spin density only along the direction that is being tested, so a tilt of the spins away from that direction has no exchange field. Symmetry lets the spins cant when they lie along some of these directions. The projected form leaves out the energy of that canting, which can exceed the whole anisotropy, and reverse its sign.", "The finest k-mesh has 2,520 points. The directions' energies are summed on it by tetrahedra, which have no smearing but converge more slowly with the k-mesh. The density, the spin and orbital moments and the elements' shares have a Gaussian smearing of 0.1 eV. The PAW data and the cutoff, of 528 eV, are the defaults of the DFT code."]}, "run_times": {"this_property": ["r²SCAN single point (12 atoms, 315 k-points, spin-polarised): 14 s on 8 vCPUs (Intel Xeon).", "NumPy and SciPy, dipolar sum over the spin density: 3 s on 8 vCPUs (Intel Xeon).", "r²SCAN single point with force-theorem magnetic anisotropy, continued from the converged state (12 atoms, 315 k-points, 2,520-point k-mesh for the non-self-consistent bands, spin-polarised): 3.8 min on 8 vCPUs (Intel Xeon).", "Together these used 33 vCPU-minutes."]}}